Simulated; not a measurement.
{"formula": "Rb2NaEuF6", "space_group": "I4/m", "property": "band gap", "method": {"name": "HSE06, without phonons or spin–orbit coupling", "program": "dft", "known_error": "We have no test on trivalent europium, whose empty 4f level may set the gap, and in our tests on three chalcogenides of divalent europium, whose gaps start from 4f levels, HSE06 was 1 to 1.5 eV narrower than the measured gap."}, "notes": ["The least direct gap is taken within one spin.", "HSE06 with spin–orbit coupling isn't set up here for magnets.", "Spin–orbit coupling, which is left out, splits a partly filled f shell, and may change this gap markedly.", "Coordinates of k are in the reciprocal axes of the conventional cell.", "The remaining notes are on the crystal's structure and ground state.", "r²SCAN puts Eu's filled 4f levels too high, which narrows the gap of a compound of divalent Eu or closes it, and its volume can be 5% too small. It also binds trivalent Eu too weakly, by about 0.6 eV for each Eu atom beyond its usual error, in our test against measurement.", "r²SCAN can choose the wrong magnetic order, or give one to a crystal that really has none."], "caution": "The crystal's structure or ground state is in some doubt; see the notes after the results.", "values": {"band_gap_eV": 5.21, "gap_type": "indirect, but nearly direct", "valence_top_at": "Γ", "conduction_bottom_at": "zone-boundary point k = (0.5, 0, 0.5)", "least_direct_gap_eV": 5.23, "least_direct_gap_at": "Γ", "band_gap_with_spin_orbit_eV": null}, "structure": {"cell": {"a": 6.253, "c": 9.046}, "sites": [["Rb", "4d", 0, 0.5, 0.25], ["Na", "2a", 0, 0, 0], ["Eu", "2b", 0, 0, 0.5], ["F", "4e", 0, 0, 0.2529], ["F", "8h", 0.2105, 0.2967, 0]], "relaxed_in": "r²SCAN", "starting_structure": "a calculated one, made by putting other elements into a structure from the Materials Project or the Crystallography Open Database and relaxing it with the learned potential PET-OMat"}, "ground_state": {"method": "r²SCAN", "program": "dft", "energy_above_hull_meV_per_atom": 25, "band_gap_eV": 0.88, "magnetic_order": "ferromagnetic", "kind_of_order_is_decided_in_this_method": false}, "notes_on_the_results": {"notes": ["Both edges belong to the majority spin.", "The remaining notes are on the crystal's structure and ground state.", "Its Eu has a moment of about 6 μB, which marks it as trivalent, or nearly so. The real trivalent ion has no moment in its ground state, since its orbital moment, which is left out here, cancels its spin. r²SCAN also puts its one empty majority-spin 4f level at or just above the Fermi level, which closes any real gap or makes it far too narrow.", "The magnetic order is undecided, since the lowest states are too close to rank with confidence.", "A distortion to a lower symmetry strains the crystal by up to 0.5% and shifts atoms by up to 0.02 Å, which is averaged out in the structure that is given."]}, "run_times": {"this_property": ["HSE06 single point with band energies (10 atoms, 48 k-points, bands at 5 k-points, spin-polarised): 26 s on 16 vCPUs (AMD EPYC)."]}}